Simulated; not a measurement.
{"formula": "C8H7O9Tb", "space_group": "P-1", "property": "large polarons", "method": {"name": "r²SCAN+rVV10, by Fröhlich's model and Feynman's solution of it, from the band masses, the Born charges and the vibrations at Γ, with the response to a field in r²SCAN", "program": "our DFT code", "known_error": "In our tests on six simple semiconductors and halides, the electrons' coupling lay within 20% of the value that follows from measurements in five (listed by Devreese, arXiv:cond-mat/0004497) and was half of it in CuCl (whose measured phonon we took from memory), and holes, edges of d or f bands and compounds of Pb, Bi or Po weren't tested; none of those tests used our PAW files with 4f in the core."}, "notes": ["With 4f held in the core, the band edges are those of the other electrons, and the real crystal may have a 4f level between them.", "Masses are in electron masses, at the polar phonons' energy from each band edge, and α is the Fröhlich coupling. The model leaves out short-range forces, which can trap a carrier whatever its α.", "Here k is in the reciprocal vectors of the cell that is given.", "The remaining notes are on the crystal's structure and ground state.", "Tb is calculated as trivalent, with its 4f electrons held in the core, so their moment and levels are left out. Its PAW file is pslibrary's, regenerated with an added f projector that was set by agreement with VASP.", "Tb's filled 4f level can really lie above the anions' bands, and narrow the gap greatly.", "The gap in r²SCAN+rVV10 is usually too narrow, unless a real 4f level lies inside it."], "values": {"electron_frohlich_coupling": 5.86, "electron_polaron_binding_meV": null, "electron_polaron_mass_m_e": null, "hole_frohlich_coupling": 6.27, "hole_polaron_binding_meV": null, "hole_polaron_mass_m_e": null, "mean_longitudinal_polar_phonon_meV": 54}, "structure": {"cell": {"a": 6.96, "b": 7.861, "c": 9.117, "alpha": 68.09, "beta": 86.18, "gamma": 83.62}, "sites": [["Tb", "2i", 0.2426, 0.0097, 0.3667], ["H", "2i", 0.0481, 0.6767, 0.2424], ["H", "2i", 0.2366, 0.7005, 0.0349], ["H", "2i", 0.2553, 0.4669, 0.8983], ["H", "2i", 0.3278, 0.0824, 0.8646], ["H", "2i", 0.3628, 0.4377, 0.581], ["H", "2i", 0.4165, 0.3533, 0.1753], ["H", "2i", 0.5703, 0.2254, 0.2878], ["C", "2i", 0.035, 0.2014, 1.0016], ["C", "2i", 0.0805, 0.2912, 0.828], ["C", "2i", 0.1162, 0.6499, 0.6915], ["C", "2i", 0.202, 0.4591, 0.7909], ["C", "2i", 0.2291, 0.1196, 0.6408], ["C", "2i", 0.2533, 0.1928, 0.7672], ["C", "2i", 0.3605, 0.3704, 0.7098], ["C", "2i", 0.4365, 0.6662, 0.2326], ["O", "2i", 0.0601, 0.3048, 0.2949], ["O", "2i", 0.0677, 0.0841, 0.6105], ["O", "2i", 0.1405, 0.777, 0.9458], ["O", "2i", 0.165, 0.1141, 0.0931], ["O", "2i", 0.2384, 0.7524, 0.601], ["O", "2i", 0.3236, 0.7754, 0.2766], ["O", "2i", 0.38, 0.0982, 0.5609], ["O", "2i", 0.3903, 0.5942, 0.1389], ["O", "2i", 0.4632, 0.2231, 0.2242]], "relaxed_in": "r²SCAN+rVV10", "starting_structure": "a measured one from the Crystallography Open Database"}, "ground_state": {"method": "r²SCAN+rVV10", "program": "our DFT code", "energy_above_hull_meV_per_atom": 125, "magnetic_order_without_4f_moments": "none"}, "notes_on_the_results": {"notes": ["ε∞ is 2.80 and ε₀ is 5.38, and 1/ε∞ − 1/ε₀, as a mean over directions, is 0.170. The longitudinal polar modes that screen most lie between 18 and 203 meV. One mean stands for them only roughly.", "Electrons, at the zone-boundary point k = (0, 0, 0.5): the conductivity mass is 3.6, and α uses ⟨√m⟩² = 3.8. Summed over the polar modes, α is 5.86, and with a mean phonon of 53 meV the length √(ħ/2mω) is 4.3 Å. The polaron is bound by 349 meV, and its mass is 35. With the band's anisotropy, the coupling adds to the polaron's mass, to first order, as α = 7.37 would in a round band. By direction and band, the masses run from about 1.6 to 19 or more, so one mass stands for them only roughly. The polaron's binding and mass count as no value, since so strongly coupled a carrier may well trap itself and hop, which a large polaron's model doesn't describe.", "Holes, at Γ: the conductivity mass is 3.1, and α uses ⟨√m⟩² = 4.3. Summed over the polar modes, α is 6.27, and with a mean phonon of 53 meV the length √(ħ/2mω) is 4.1 Å. The polaron is bound by 375 meV, and its mass is 69. With the band's anisotropy, the coupling adds to the polaron's mass, to first order, as α = 9.74 would in a round band. By direction and band, the masses run from about 1.1 to 37 or more, so one mass stands for them only roughly. The polaron's binding and mass count as no value, since so strongly coupled a carrier may well trap itself and hop, which a large polaron's model doesn't describe. Many carriers would lie further from the edge than the band was followed, so the conductivity mass and the polaron's mass are rough. At the zone-boundary point k = (0, 0, 0.5) the valence bands are within 0.03 eV of this edge, which a parabola with that conductivity mass wouldn't be, so the holes' values are rough.", "Each band within 0.12 eV of an edge is calculated out to 0.4 Å⁻¹ from it, and interpolated smoothly between the calculated directions. The conductivity mass is from the carriers' mean squared speed in those bands, by Boltzmann's weights. Their kT is set to two fifths of the phonons' energy, so that a parabolic band's current would be carried at that energy.", "For the coupling and the range of masses, a band is taken as a parabola in each direction, which understates α and the polaron's mass where it flattens further out. Where it doesn't reach the phonons' energy, the parabola is fitted where it comes nearest to that, and is rough. In the coupling, a split-off band counts by its Boltzmann factor at 300 K, or is left out if it's over 0.04 eV away and flat in some direction. A polaron's mass is the conductivity mass times the factor that Feynman's whole solution gives for the ellipsoid that best fits its band."]}, "run_times": {"this_property": ["Our DFT code, r²SCAN+rVV10 finite-difference Γ-point phonons with their ground state (50 atoms, 24 k-points): 3.3 h on 16 vCPUs (Intel Xeon).", "Our DFT code, r²SCAN DFPT permittivity and Born charges with their ground state (50 atoms, 24 k-points): 4.2 min on 16 vCPUs (Intel Xeon).", "Our DFT code, r²SCAN+rVV10 single point with band energies, 2 runs (50 atoms, 24 k-points, bands at 189 k-points): 42 to 92 s each on 16 vCPUs (Intel Xeon).", "Together these used 54 vCPU-hours."]}}